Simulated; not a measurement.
{"material": "amorphous Ge₀.₉Ta₀.₁O₂.₀₅ on 4H-SiC", "family": "amorphous insulators on GaN and silicon carbide", "design": {"channel": "4H-SiC", "host": "Ge", "guest": "Ta", "share": 0.1, "nitrogen": 0}, "what": "one periodic stack of amorphous Ge₀.₉Ta₀.₁O₂.₀₅ and 4H-SiC(0001), with two interfaces", "formula": "Ta4C120Ge32H24O86Si120", "method": "Quenched from the melt with the learned potential PET-MAD, and partly relaxed in r²SCAN with the channel's inner planes held. The barriers use this stack's line-up, HSE06 edges for the channel, and dielectric-dependent PBE0 edges for the vibrating glass. The channel is two mirrored halves, whose backs are capped with hydrogen and face each other across a gap.", "check_against_measurements": {"summary": "Barriers for holes were compared with 18 photoemission values from three groups, mostly of simple oxides on GaN. A change of insulator within one group's values was 0.63 eV off, against 1.03 eV for predicting no change, but among the metal oxides alone it was hardly better than predicting no change. Barriers for electrons failed the same check (1.6 eV off, no better than no change), and oxynitrides, the interface's own dipole and the other properties are unchecked.", "properties": {"barrier for holes": {"bar": "missed, with an error in a change of 0.63 eV, where 0.5 was allowed and predicting no change gives 1.03", "least_change_taken_as_resolved": "0.65 eV"}}, "failed": {"barrier for electrons": "an error in a change of 1.63 eV, against a bar of 0.50 and 1.60 for predicting no change"}}, "known_limit": "Against 12 measured cases on GaN and SiC, ten of this method's conduction edges were within about 0.8 eV, as often high as low. MgO's was about 3 eV too low, and that of an oxide of Al and Ti 1.5 eV too high. So a change in the barrier for electrons between insulators was no better than predicting none.", "caveats": ["By our own rule, a cell is partly crystallised if its cations' strongest Bragg peak is over half a perfect crystal's. Glassy ones have 0.15 to 0.4 of it, and some lie between.", "The hybrid's gaps of these glasses can miss those of real films by about 2 eV either way. Silica's is 9.9 eV against a measured 8.9 (Afanas'ev and Stesmans, 2000), and MgO's barriers on GaN are 2.3 eV for holes and 0.1 for electrons, against a measured 1.2 and 2.8 (Supardan and colleagues, 2019)."], "quench_ps": 14.1, "partly_crystallised": false, "strongest_bragg_peak_of_the_cations": 0.274, "barriers_ev": {"electrons": 0.736, "holes": 2.762}, "r2scan_gap_at_one_k_point_ev": 0.006, "largest_force_left_ev_angstrom": 0.055, "structure_from_learned_potential": {"lattice_angstrom": [[9.228, 5.328, 0.0], [-9.228, 5.328, 0.0], [0.0, 0.0, 48.474]], "sites_fractional": [["Si", 0.0015, 0.5106, 0.5673], ["Si", 0.1663, 0.838, 0.5613], ["Si", 0.9938, 0.003, 0.5662], ["Si", 0.165, 0.3353, 0.5653], ["Si", 0.3325, 0.6669, 0.5649], ["Si", 0.3349, 0.1722, 0.5658], ["Si", 0.4987, 0.5017, 0.5656], ["Si", 0.6695, 0.842, 0.5668], ["Si", 0.4884, 0.997, 0.5679], ["Si", 0.665, 0.3358, 0.5657], ["Si", 0.8348, 0.6722, 0.5659], ["Si", 0.8295, 0.1679, 0.5659], ["C", 0.1671, 0.6689, 0.5514], ["C", 0.3331, 0.0064, 0.5515], ["C", 0.1657, 0.1678, 0.5531], ["C", 0.3327, 0.5007, 0.552], ["C", 0.499, 0.8363, 0.5534], ["C", 0.4996, 0.3365, 0.5519], ["C", 0.6661, 0.6707, 0.5537], ["C", 0.832, 0.0045, 0.5514], ["C", 0.6604, 0.1656, 0.5538], ["C", 0.8326, 0.5032, 0.553], ["C", 0.9971, 0.8374, 0.5515], ["C", 0.998, 0.339, 0.5537], ["Si", 0.1665, 0.666, 0.5131], ["Si", 0.3343, 0.0019, 0.5132], ["Si", 0.1664, 0.1664, 0.5139], ["Si", 0.3334, 0.5, 0.5134], ["Si", 0.5003, 0.8345, 0.5142], ["Si", 0.4998, 0.3337, 0.5134], ["Si", 0.6666, 0.6675, 0.5142], ["Si", 0.833, 0.0007, 0.5134], ["Si", 0.665, 0.1657, 0.5143], ["Si", 0.8333, 0.5004, 0.514], ["Si", 0.9987, 0.8342, 0.5132], ["Si", 0.9994, 0.3346, 0.5142], ["C", 0.1667, 0.5, 0.5005], ["C", 0.3333, 0.8333, 0.5005], ["C", 0.1667, 1.0, 0.5005], ["C", 0.3333, 0.3333, 0.5005], ["C", 0.5, 0.6667, 0.5005], ["C", 0.5, 0.1667, 0.5005], ["C", 0.6667, 0.5, 0.5005], ["C", 0.8333, 0.8333, 0.5005], ["C", 0.6667, 1.0, 0.5005], ["C", 0.8333, 0.3333, 0.5005], ["C", 0.0, 0.6667, 0.5005], ["C", 0.0, 0.1667, 0.5005], ["Si", 0.1667, 0.5, 0.4615], ["Si", 0.3333, 0.8333, 0.4615], ["Si", 0.1667, 1.0, 0.4615], ["Si", 0.3333, 0.3333, 0.4615], ["Si", 0.5, 0.6667, 0.4615], ["Si", 0.5, 0.1667, 0.4615], ["Si", 0.6667, 0.5, 0.4615], ["Si", 0.8333, 0.8333, 0.4615], ["Si", 0.6667, 1.0, 0.4615], ["Si", 0.8333, 0.3333, 0.4615], ["Si", 0.0, 0.6667, 0.4615], ["Si", 0.0, 0.1667, 0.4615], ["C", 0.1667, 0.6667, 0.4484], ["C", 0.3333, 0.0, 0.4484], ["C", 0.1667, 0.1667, 0.4484], ["C", 0.3333, 0.5, 0.4484], ["C", 0.5, 0.8333, 0.4484], ["C", 0.5, 0.3333, 0.4484], ["C", 0.6667, 0.6667, 0.4484], ["C", 0.8333, 0.0, 0.4484], ["C", 0.6667, 0.1667, 0.4484], ["C", 0.8333, 0.5, 0.4484], ["C", 0.0, 0.8333, 0.4484], ["C", 0.0, 0.3333, 0.4484], ["Si", 0.1667, 0.6667, 0.4095], ["Si", 0.3333, 0.0, 0.4095], ["Si", 0.1667, 0.1667, 0.4095], ["Si", 0.3333, 0.5, 0.4095], ["Si", 0.5, 0.8333, 0.4095], ["Si", 0.5, 0.3333, 0.4095], ["Si", 0.6667, 0.6667, 0.4095], ["Si", 0.8333, 0.0, 0.4095], ["Si", 0.6667, 0.1667, 0.4095], ["Si", 0.8333, 0.5, 0.4095], ["Si", 0.0, 0.8333, 0.4095], ["Si", 0.0, 0.3333, 0.4095], ["C", 1.0, 0.5, 0.3966], ["C", 0.1667, 0.8333, 0.3966], ["C", 0.0, 0.0, 0.3966], ["C", 0.1667, 0.3333, 0.3966], ["C", 0.3333, 0.6667, 0.3966], ["C", 0.3333, 0.1667, 0.3966], ["C", 0.5, 0.5, 0.3966], ["C", 0.6667, 0.8333, 0.3966], ["C", 0.5, 1.0, 0.3966], ["C", 0.6667, 0.3333, 0.3966], ["C", 0.8333, 0.6667, 0.3966], ["C", 0.8333, 0.1667, 0.3966], ["Si", 1.0, 0.5, 0.3576], ["Si", 0.1667, 0.8333, 0.3576], ["Si", 0.0, 0.0, 0.3576], ["Si", 0.1667, 0.3333, 0.3576], ["Si", 0.3333, 0.6667, 0.3576], ["Si", 0.3333, 0.1667, 0.3576], ["Si", 0.5, 0.5, 0.3576], ["Si", 0.6667, 0.8333, 0.3576], ["Si", 0.5, 1.0, 0.3576], ["Si", 0.6667, 0.3333, 0.3576], ["Si", 0.8333, 0.6667, 0.3576], ["Si", 0.8333, 0.1667, 0.3576], ["C", 0.1667, 0.6667, 0.3446], ["C", 0.3333, 0.0, 0.3446], ["C", 0.1667, 0.1667, 0.3446], ["C", 0.3333, 0.5, 0.3446], ["C", 0.5, 0.8333, 0.3446], ["C", 0.5, 0.3333, 0.3446], ["C", 0.6667, 0.6667, 0.3446], ["C", 0.8333, 0.0, 0.3446], ["C", 0.6667, 0.1667, 0.3446], ["C", 0.8333, 0.5, 0.3446], ["C", 0.0, 0.8333, 0.3446], ["C", 0.0, 0.3333, 0.3446], ["H", 0.1667, 0.6667, 0.3225], ["H", 0.3333, 0.0, 0.3225], ["H", 0.1667, 0.1667, 0.3225], ["H", 0.3333, 0.5, 0.3225], ["H", 0.5, 0.8333, 0.3225], ["H", 0.5, 0.3333, 0.3225], ["H", 0.6667, 0.6667, 0.3225], ["H", 0.8333, 0.0, 0.3225], ["H", 0.6667, 0.1667, 0.3225], ["H", 0.8333, 0.5, 0.3225], ["H", 0.0, 0.8333, 0.3225], ["H", 0.0, 0.3333, 0.3225], ["Si", 0.9963, 0.4982, 0.999], ["Si", 0.1661, 0.8342, 0.9998], ["Si", 0.004, 0.0066, 0.9998], ["Si", 0.1672, 0.3325, 0.0005], ["Si", 0.333, 0.6685, 0.9996], ["Si", 0.336, 0.1714, 0.0004], ["Si", 0.5043, 0.5034, 0.9999], ["Si", 0.6677, 0.8358, 0.9999], ["Si", 0.4964, 0.9987, 0.0008], ["Si", 0.6665, 0.3362, 0.0002], ["Si", 0.8292, 0.667, 0.9998], ["Si", 0.8312, 0.1634, 0.9994], ["C", 0.1644, 0.6656, 0.0126], ["C", 0.3318, 0.0013, 0.0134], ["C", 0.1694, 0.1689, 0.0141], ["C", 0.3344, 0.5022, 0.0121], ["C", 0.4998, 0.8337, 0.0134], ["C", 0.5013, 0.3359, 0.0138], ["C", 0.6664, 0.6706, 0.0138], ["C", 0.8339, 0.001, 0.0133], ["C", 0.6656, 0.1668, 0.0122], ["C", 0.8335, 0.5016, 0.0133], ["C", 0.9994, 0.835, 0.0118], ["C", 0.9975, 0.3319, 0.0124], ["Si", 0.1659, 0.6662, 0.0515], ["Si", 0.3329, 0.0002, 0.052], ["Si", 0.1672, 0.167, 0.0522], ["Si", 0.3338, 0.5006, 0.0514], ["Si", 0.4999, 0.833, 0.0519], ["Si", 0.5003, 0.3339, 0.052], ["Si", 0.6666, 0.6674, 0.052], ["Si", 0.8335, 0.0002, 0.0518], ["Si", 0.6666, 0.1668, 0.0515], ["Si", 0.8335, 0.5004, 0.0518], ["Si", 0.9999, 0.8335, 0.0513], ["Si", 0.9992, 0.3329, 0.0515], ["C", 0.1667, 0.5, 0.0648], ["C", 0.3333, 0.8333, 0.0648], ["C", 0.1667, 1.0, 0.0648], ["C", 0.3333, 0.3333, 0.0648], ["C", 0.5, 0.6667, 0.0648], ["C", 0.5, 0.1667, 0.0648], ["C", 0.6667, 0.5, 0.0648], ["C", 0.8333, 0.8333, 0.0648], ["C", 0.6667, 1.0, 0.0648], ["C", 0.8333, 0.3333, 0.0648], ["C", 0.0, 0.6667, 0.0648], ["C", 0.0, 0.1667, 0.0648], ["Si", 0.1667, 0.5, 0.1039], ["Si", 0.3333, 0.8333, 0.1039], ["Si", 0.1667, 1.0, 0.1039], ["Si", 0.3333, 0.3333, 0.1039], ["Si", 0.5, 0.6667, 0.1039], ["Si", 0.5, 0.1667, 0.1039], ["Si", 0.6667, 0.5, 0.1039], ["Si", 0.8333, 0.8333, 0.1039], ["Si", 0.6667, 1.0, 0.1039], ["Si", 0.8333, 0.3333, 0.1039], ["Si", 0.0, 0.6667, 0.1039], ["Si", 0.0, 0.1667, 0.1039], ["C", 0.1667, 0.6667, 0.1169], ["C", 0.3333, 0.0, 0.1169], ["C", 0.1667, 0.1667, 0.1169], ["C", 0.3333, 0.5, 0.1169], ["C", 0.5, 0.8333, 0.1169], ["C", 0.5, 0.3333, 0.1169], ["C", 0.6667, 0.6667, 0.1169], ["C", 0.8333, 0.0, 0.1169], ["C", 0.6667, 0.1667, 0.1169], ["C", 0.8333, 0.5, 0.1169], ["C", 0.0, 0.8333, 0.1169], ["C", 0.0, 0.3333, 0.1169], ["Si", 0.1667, 0.6667, 0.1558], ["Si", 0.3333, 0.0, 0.1558], ["Si", 0.1667, 0.1667, 0.1558], ["Si", 0.3333, 0.5, 0.1558], ["Si", 0.5, 0.8333, 0.1558], ["Si", 0.5, 0.3333, 0.1558], ["Si", 0.6667, 0.6667, 0.1558], ["Si", 0.8333, 0.0, 0.1558], ["Si", 0.6667, 0.1667, 0.1558], ["Si", 0.8333, 0.5, 0.1558], ["Si", 0.0, 0.8333, 0.1558], ["Si", 0.0, 0.3333, 0.1558], ["C", 1.0, 0.5, 0.1687], ["C", 0.1667, 0.8333, 0.1687], ["C", 0.0, 0.0, 0.1687], ["C", 0.1667, 0.3333, 0.1687], ["C", 0.3333, 0.6667, 0.1687], ["C", 0.3333, 0.1667, 0.1687], ["C", 0.5, 0.5, 0.1687], ["C", 0.6667, 0.8333, 0.1687], ["C", 0.5, 1.0, 0.1687], ["C", 0.6667, 0.3333, 0.1687], ["C", 0.8333, 0.6667, 0.1687], ["C", 0.8333, 0.1667, 0.1687], ["Si", 1.0, 0.5, 0.2078], ["Si", 0.1667, 0.8333, 0.2078], ["Si", 0.0, 0.0, 0.2078], ["Si", 0.1667, 0.3333, 0.2078], ["Si", 0.3333, 0.6667, 0.2078], ["Si", 0.3333, 0.1667, 0.2078], ["Si", 0.5, 0.5, 0.2078], ["Si", 0.6667, 0.8333, 0.2078], ["Si", 0.5, 1.0, 0.2078], ["Si", 0.6667, 0.3333, 0.2078], ["Si", 0.8333, 0.6667, 0.2078], ["Si", 0.8333, 0.1667, 0.2078], ["C", 0.1667, 0.6667, 0.2208], ["C", 0.3333, 0.0, 0.2208], ["C", 0.1667, 0.1667, 0.2208], ["C", 0.3333, 0.5, 0.2208], ["C", 0.5, 0.8333, 0.2208], ["C", 0.5, 0.3333, 0.2208], ["C", 0.6667, 0.6667, 0.2208], ["C", 0.8333, 0.0, 0.2208], ["C", 0.6667, 0.1667, 0.2208], ["C", 0.8333, 0.5, 0.2208], ["C", 0.0, 0.8333, 0.2208], ["C", 0.0, 0.3333, 0.2208], ["H", 0.1667, 0.6667, 0.2429], ["H", 0.3333, 0.0, 0.2429], ["H", 0.1667, 0.1667, 0.2429], ["H", 0.3333, 0.5, 0.2429], ["H", 0.5, 0.8333, 0.2429], ["H", 0.5, 0.3333, 0.2429], ["H", 0.6667, 0.6667, 0.2429], ["H", 0.8333, 0.0, 0.2429], ["H", 0.6667, 0.1667, 0.2429], ["H", 0.8333, 0.5, 0.2429], ["H", 0.0, 0.8333, 0.2429], ["H", 0.0, 0.3333, 0.2429], ["Ge", 0.3898, 0.2291, 0.9327], ["Ta", 0.1542, 0.7531, 0.8897], ["O", 0.1856, 0.9293, 0.6884], ["O", 0.4369, 0.6068, 0.7442], ["Ge", 0.7385, 0.9902, 0.9426], ["Ge", 0.1099, 0.9194, 0.7207], ["O", 0.0222, 0.3195, 0.9235], ["O", 0.4001, 0.5072, 0.6913], ["O", 0.1807, 0.8363, 0.9661], ["Ge", 0.6171, 0.801, 0.6622], ["O", 0.9303, 0.8494, 0.7807], ["Ge", 0.6687, 0.4966, 0.9481], ["O", 0.534, 0.1502, 0.7673], ["O", 0.5392, 0.0958, 0.8718], ["O", 0.0437, 0.7396, 0.7299], ["O", 0.6173, 0.7224, 0.7895], ["O", 0.0446, 0.1216, 0.8657], ["O", 0.3335, 0.6842, 0.9659], ["Ge", 0.1176, 0.9535, 0.7962], ["O", 0.9191, 0.5917, 0.8598], ["Ge", 0.8685, 0.3249, 0.7292], ["O", 0.7726, 0.0739, 0.8506], ["O", 0.2232, 0.1982, 0.9192], ["O", 0.5666, 0.3921, 0.6495], ["O", 0.183, 0.8224, 0.7953], ["O", 0.437, 0.7044, 0.6523], ["O", 0.8856, 0.0241, 0.9221], ["O", 0.8776, 0.5896, 0.6539], ["O", 0.977, 0.0083, 0.5993], ["Ge", 0.5838, 0.1113, 0.9065], ["O", 0.8242, 0.1612, 0.5992], ["O", 0.8142, 0.7894, 0.8683], ["O", 0.0106, 0.546, 0.6004], ["O", 0.3772, 0.2302, 0.6926], ["O", 0.1323, 0.2659, 0.7026], ["Ge", 0.1743, 0.6576, 0.7936], ["O", 0.2329, 0.7526, 0.8586], ["O", 0.4697, 0.8643, 0.7653], ["O", 0.052, 0.5615, 0.9041], ["O", 0.5988, 0.9659, 0.9206], ["Ta", 0.0637, 0.1839, 0.9381], ["O", 0.8472, 0.1588, 0.7174], ["O", 0.9697, 0.9589, 0.7165], ["Ge", 0.4575, 0.6995, 0.7752], ["O", 0.6702, 0.8452, 0.966], ["O", 0.8584, 0.6865, 0.5994], ["Ge", 0.7045, 0.5548, 0.6646], ["O", 0.7557, 0.6034, 0.8148], ["O", 0.8121, 0.529, 0.925], ["O", 0.476, 0.3334, 0.7406], ["O", 0.0197, 0.8707, 0.8353], ["Ta", 0.9158, 0.4277, 0.9281], ["Ge", 0.9955, 0.1319, 0.7225], ["Ge", 0.2862, 0.6337, 0.6322], ["O", 0.8091, 0.6563, 0.967], ["O", 0.7437, 0.5737, 0.7571], ["Ge", 0.9225, 0.1949, 0.7798], ["O", 0.7462, 0.0523, 0.7846], ["O", 0.1738, 0.3391, 0.5982], ["O", 0.6863, 0.5561, 0.7002], ["O", 0.3547, 0.1834, 0.6006], ["Ge", 0.3326, 0.836, 0.9511], ["O", 0.5222, 0.507, 0.967], ["O", 0.8985, 0.3321, 0.7651], ["Ge", 0.8578, 0.6982, 0.8425], ["O", 0.0151, 0.0318, 0.9671], ["O", 0.7452, 0.3157, 0.8335], ["Ta", 0.0015, 0.6964, 0.6245], ["O", 0.5887, 0.8001, 0.6982], ["O", 0.0346, 0.1641, 0.758], ["O", 0.1031, 0.891, 0.6365], ["O", 0.0173, 0.5246, 0.8102], ["O", 0.2154, 0.749, 0.6378], ["O", 0.0111, 0.2241, 0.8116], ["Ge", 0.7631, 0.6948, 0.7829], ["Ge", 0.6471, 0.1304, 0.8428], ["O", 0.7184, 0.9713, 0.6488], ["Ge", 0.3628, 0.0656, 0.6824], ["Ge", 0.2911, 0.9389, 0.6232], ["Ge", 0.4334, 0.15, 0.7388], ["O", 0.3414, 0.1783, 0.9673], ["O", 0.1638, 0.3219, 0.9675], ["Ge", 0.1286, 0.6355, 0.7267], ["O", 0.7071, 0.7086, 0.6525], ["O", 0.4968, 0.4871, 0.5995], ["Ge", 0.9957, 0.9409, 0.8681], ["O", 0.0066, 0.4705, 0.7115], ["O", 0.1657, 0.8395, 0.5944], ["O", 0.5326, 0.3933, 0.9223], ["O", 0.3273, 0.6387, 0.8018], ["O", 0.4843, 0.9851, 0.9672], ["O", 0.4686, 0.0656, 0.7104], ["O", 0.4487, 0.9785, 0.6009], ["Ge", 0.9575, 0.1952, 0.8462], ["O", 0.5237, 0.027, 0.8176], ["O", 0.0946, 0.8982, 0.8909], ["Ge", 0.125, 0.3024, 0.6325], ["Ge", 0.5702, 0.0262, 0.7829], ["O", 0.2875, 0.7041, 0.707], ["Ge", 0.9253, 0.4521, 0.8404], ["Ge", 0.4236, 0.6572, 0.7103], ["O", 0.4105, 0.062, 0.6485], ["Ge", 0.8334, 0.0231, 0.6188], ["O", 0.1499, 0.4691, 0.645], ["O", 0.1628, 0.5965, 0.7594], ["O", 0.2422, 0.0428, 0.7441], ["O", 0.6876, 0.8621, 0.5998], ["O", 0.4277, 0.0966, 0.9213], ["O", 0.7523, 0.2599, 0.9129], ["Ge", 0.5095, 0.345, 0.6155], ["O", 0.8248, 0.1495, 0.9652], ["O", 0.6554, 0.3394, 0.5994], ["O", 0.3058, 0.8147, 0.9162], ["O", 0.0005, 0.3654, 0.8596], ["Ge", 0.6537, 0.4557, 0.7304], ["O", 0.2723, 0.2982, 0.6483], ["O", 0.7132, 0.3328, 0.7229], ["O", 0.3364, 0.6541, 0.5979], ["Ge", 0.2911, 0.326, 0.684], ["O", 0.6678, 0.3456, 0.9668], ["O", 0.9704, 0.1525, 0.6428], ["O", 0.9848, 0.4858, 0.9655]]}, "structure_after_r2scan": {"lattice_angstrom": [[9.228, 5.328, 0.0], [-9.228, 5.328, 0.0], [0.0, 0.0, 48.474]], "sites_fractional": [["Si", 0.0025, 0.5071, 0.5669], ["Si", 0.1664, 0.835, 0.5615], ["Si", 0.9949, 0.0004, 0.5661], ["Si", 0.1657, 0.3322, 0.5652], ["Si", 0.3341, 0.664, 0.5649], ["Si", 0.335, 0.1683, 0.5655], ["Si", 0.4988, 0.4984, 0.5658], ["Si", 0.6699, 0.8388, 0.5667], ["Si", 0.4891, 0.9935, 0.5675], ["Si", 0.6661, 0.3336, 0.5653], ["Si", 0.8355, 0.6694, 0.5659], ["Si", 0.8294, 0.1647, 0.566], ["C", 0.1681, 0.6663, 0.5515], ["C", 0.3324, 0.0026, 0.5513], ["C", 0.1655, 0.1646, 0.553], ["C", 0.3325, 0.4972, 0.5519], ["C", 0.4992, 0.8329, 0.5531], ["C", 0.4994, 0.3333, 0.5518], ["C", 0.6658, 0.6671, 0.5538], ["C", 0.8317, 0.0013, 0.5513], ["C", 0.6604, 0.1628, 0.5536], ["C", 0.8329, 0.5004, 0.5528], ["C", 0.997, 0.8345, 0.5515], ["C", 0.9977, 0.3351, 0.5538], ["Si", 0.1672, 0.666, 0.5132], ["Si", 0.3344, 0.0016, 0.5131], ["Si", 0.1667, 0.1661, 0.5139], ["Si", 0.3337, 0.4997, 0.5135], ["Si", 0.5007, 0.8342, 0.5141], ["Si", 0.5, 0.3336, 0.5134], ["Si", 0.6669, 0.6672, 0.5142], ["Si", 0.8334, 0.0005, 0.5134], ["Si", 0.6654, 0.1655, 0.5142], ["Si", 0.8338, 0.5004, 0.5139], ["Si", 0.999, 0.834, 0.5132], ["Si", 0.9997, 0.3342, 0.5143], ["C", 0.1667, 0.5, 0.5005], ["C", 0.3333, 0.8333, 0.5005], ["C", 0.1667, 1.0, 0.5005], ["C", 0.3333, 0.3333, 0.5005], ["C", 0.5, 0.6667, 0.5005], ["C", 0.5, 0.1667, 0.5005], ["C", 0.6667, 0.5, 0.5005], ["C", 0.8333, 0.8333, 0.5005], ["C", 0.6667, 1.0, 0.5005], ["C", 0.8333, 0.3333, 0.5005], ["C", 0.0, 0.6667, 0.5005], ["C", 0.0, 0.1667, 0.5005], ["Si", 0.1667, 0.5, 0.4615], ["Si", 0.3333, 0.8333, 0.4615], ["Si", 0.1667, 1.0, 0.4615], ["Si", 0.3333, 0.3333, 0.4615], ["Si", 0.5, 0.6667, 0.4615], ["Si", 0.5, 0.1667, 0.4615], ["Si", 0.6667, 0.5, 0.4615], ["Si", 0.8333, 0.8333, 0.4615], ["Si", 0.6667, 1.0, 0.4615], ["Si", 0.8333, 0.3333, 0.4615], ["Si", 0.0, 0.6667, 0.4615], ["Si", 0.0, 0.1667, 0.4615], ["C", 0.1667, 0.6667, 0.4484], ["C", 0.3333, 0.0, 0.4484], ["C", 0.1667, 0.1667, 0.4484], ["C", 0.3333, 0.5, 0.4484], ["C", 0.5, 0.8333, 0.4484], ["C", 0.5, 0.3333, 0.4484], ["C", 0.6667, 0.6667, 0.4484], ["C", 0.8333, 0.0, 0.4484], ["C", 0.6667, 0.1667, 0.4484], ["C", 0.8333, 0.5, 0.4484], ["C", 0.0, 0.8333, 0.4484], ["C", 0.0, 0.3333, 0.4484], ["Si", 0.1667, 0.6667, 0.4095], ["Si", 0.3333, 0.0, 0.4095], ["Si", 0.1667, 0.1667, 0.4095], ["Si", 0.3333, 0.5, 0.4095], ["Si", 0.5, 0.8333, 0.4095], ["Si", 0.5, 0.3333, 0.4095], ["Si", 0.6667, 0.6667, 0.4095], ["Si", 0.8333, 0.0, 0.4095], ["Si", 0.6667, 0.1667, 0.4095], ["Si", 0.8333, 0.5, 0.4095], ["Si", 0.0, 0.8333, 0.4095], ["Si", 0.0, 0.3333, 0.4095], ["C", 1.0, 0.5, 0.3966], ["C", 0.1667, 0.8333, 0.3966], ["C", 0.0, 0.0, 0.3966], ["C", 0.1667, 0.3333, 0.3966], ["C", 0.3333, 0.6667, 0.3966], ["C", 0.3333, 0.1667, 0.3966], ["C", 0.5, 0.5, 0.3966], ["C", 0.6667, 0.8333, 0.3966], ["C", 0.5, 1.0, 0.3966], ["C", 0.6667, 0.3333, 0.3966], ["C", 0.8333, 0.6667, 0.3966], ["C", 0.8333, 0.1667, 0.3966], ["Si", 1.0, 0.5, 0.3576], ["Si", 0.1667, 0.8333, 0.3576], ["Si", 0.0, 0.0, 0.3576], ["Si", 0.1667, 0.3333, 0.3576], ["Si", 0.3333, 0.6667, 0.3576], ["Si", 0.3333, 0.1667, 0.3576], ["Si", 0.5, 0.5, 0.3576], ["Si", 0.6667, 0.8333, 0.3576], ["Si", 0.5, 1.0, 0.3576], ["Si", 0.6667, 0.3333, 0.3576], ["Si", 0.8333, 0.6667, 0.3576], ["Si", 0.8333, 0.1667, 0.3576], ["C", 0.1667, 0.6667, 0.3446], ["C", 0.3333, 0.0, 0.3446], ["C", 0.1667, 0.1667, 0.3446], ["C", 0.3333, 0.5, 0.3446], ["C", 0.5, 0.8333, 0.3446], ["C", 0.5, 0.3333, 0.3446], ["C", 0.6667, 0.6667, 0.3446], ["C", 0.8333, 0.0, 0.3446], ["C", 0.6667, 0.1667, 0.3446], ["C", 0.8333, 0.5, 0.3446], ["C", 0.0, 0.8333, 0.3446], ["C", 0.0, 0.3333, 0.3446], ["H", 0.1667, 0.6667, 0.3225], ["H", 0.3333, 0.0, 0.3225], ["H", 0.1667, 0.1667, 0.3225], ["H", 0.3333, 0.5, 0.3225], ["H", 0.5, 0.8333, 0.3225], ["H", 0.5, 0.3333, 0.3225], ["H", 0.6667, 0.6667, 0.3225], ["H", 0.8333, 0.0, 0.3225], ["H", 0.6667, 0.1667, 0.3225], ["H", 0.8333, 0.5, 0.3225], ["H", 0.0, 0.8333, 0.3225], ["H", 0.0, 0.3333, 0.3225], ["Si", 0.9982, 0.4971, 0.9993], ["Si", 0.1681, 0.833, 0.9993], ["Si", 0.0052, 0.005, 0.9998], ["Si", 0.1686, 0.3314, 0.0002], ["Si", 0.3346, 0.6664, 1.0], ["Si", 0.3377, 0.1698, 1.0], ["Si", 0.5055, 0.5019, 0.9996], ["Si", 0.6693, 0.8345, 1.0], ["Si", 0.4986, 0.9981, 0.0007], ["Si", 0.6682, 0.3347, 0.0001], ["Si", 0.8308, 0.666, 0.9995], ["Si", 0.8325, 0.1625, 0.9994], ["C", 0.1653, 0.6642, 0.0126], ["C", 0.3328, 0.9998, 0.0131], ["C", 0.1706, 0.1673, 0.0138], ["C", 0.3352, 0.4999, 0.0121], ["C", 0.501, 0.8324, 0.0134], ["C", 0.502, 0.3339, 0.0135], ["C", 0.667, 0.6687, 0.0136], ["C", 0.835, 0.9996, 0.0132], ["C", 0.6667, 0.1656, 0.0122], ["C", 0.8344, 0.5002, 0.0132], ["C", 0.0006, 0.8333, 0.0115], ["C", 0.9989, 0.3305, 0.0124], ["Si", 0.1663, 0.6663, 0.0515], ["Si", 0.3332, 0.0003, 0.0518], ["Si", 0.1679, 0.1671, 0.052], ["Si", 0.3343, 0.5004, 0.0514], ["Si", 0.5006, 0.8332, 0.0519], ["Si", 0.5005, 0.3338, 0.0519], ["Si", 0.667, 0.6675, 0.0519], ["Si", 0.8339, 0.0002, 0.0518], ["Si", 0.6669, 0.1668, 0.0515], ["Si", 0.8339, 0.5005, 0.0517], ["Si", 0.0004, 0.8335, 0.0512], ["Si", 0.9997, 0.3328, 0.0515], ["C", 0.1667, 0.5, 0.0648], ["C", 0.3333, 0.8333, 0.0648], ["C", 0.1667, 1.0, 0.0648], ["C", 0.3333, 0.3333, 0.0648], ["C", 0.5, 0.6667, 0.0648], ["C", 0.5, 0.1667, 0.0648], ["C", 0.6667, 0.5, 0.0648], ["C", 0.8333, 0.8333, 0.0648], ["C", 0.6667, 1.0, 0.0648], ["C", 0.8333, 0.3333, 0.0648], ["C", 0.0, 0.6667, 0.0648], ["C", 0.0, 0.1667, 0.0648], ["Si", 0.1667, 0.5, 0.1039], ["Si", 0.3333, 0.8333, 0.1039], ["Si", 0.1667, 1.0, 0.1039], ["Si", 0.3333, 0.3333, 0.1039], ["Si", 0.5, 0.6667, 0.1039], ["Si", 0.5, 0.1667, 0.1039], ["Si", 0.6667, 0.5, 0.1039], ["Si", 0.8333, 0.8333, 0.1039], ["Si", 0.6667, 1.0, 0.1039], ["Si", 0.8333, 0.3333, 0.1039], ["Si", 0.0, 0.6667, 0.1039], ["Si", 0.0, 0.1667, 0.1039], ["C", 0.1667, 0.6667, 0.1169], ["C", 0.3333, 0.0, 0.1169], ["C", 0.1667, 0.1667, 0.1169], ["C", 0.3333, 0.5, 0.1169], ["C", 0.5, 0.8333, 0.1169], ["C", 0.5, 0.3333, 0.1169], ["C", 0.6667, 0.6667, 0.1169], ["C", 0.8333, 0.0, 0.1169], ["C", 0.6667, 0.1667, 0.1169], ["C", 0.8333, 0.5, 0.1169], ["C", 0.0, 0.8333, 0.1169], ["C", 0.0, 0.3333, 0.1169], ["Si", 0.1667, 0.6667, 0.1558], ["Si", 0.3333, 0.0, 0.1558], ["Si", 0.1667, 0.1667, 0.1558], ["Si", 0.3333, 0.5, 0.1558], ["Si", 0.5, 0.8333, 0.1558], ["Si", 0.5, 0.3333, 0.1558], ["Si", 0.6667, 0.6667, 0.1558], ["Si", 0.8333, 0.0, 0.1558], ["Si", 0.6667, 0.1667, 0.1558], ["Si", 0.8333, 0.5, 0.1558], ["Si", 0.0, 0.8333, 0.1558], ["Si", 0.0, 0.3333, 0.1558], ["C", 1.0, 0.5, 0.1687], ["C", 0.1667, 0.8333, 0.1687], ["C", 0.0, 0.0, 0.1687], ["C", 0.1667, 0.3333, 0.1687], ["C", 0.3333, 0.6667, 0.1687], ["C", 0.3333, 0.1667, 0.1687], ["C", 0.5, 0.5, 0.1687], ["C", 0.6667, 0.8333, 0.1687], ["C", 0.5, 1.0, 0.1687], ["C", 0.6667, 0.3333, 0.1687], ["C", 0.8333, 0.6667, 0.1687], ["C", 0.8333, 0.1667, 0.1687], ["Si", 1.0, 0.5, 0.2078], ["Si", 0.1667, 0.8333, 0.2078], ["Si", 0.0, 0.0, 0.2078], ["Si", 0.1667, 0.3333, 0.2078], ["Si", 0.3333, 0.6667, 0.2078], ["Si", 0.3333, 0.1667, 0.2078], ["Si", 0.5, 0.5, 0.2078], ["Si", 0.6667, 0.8333, 0.2078], ["Si", 0.5, 1.0, 0.2078], ["Si", 0.6667, 0.3333, 0.2078], ["Si", 0.8333, 0.6667, 0.2078], ["Si", 0.8333, 0.1667, 0.2078], ["C", 0.1667, 0.6667, 0.2208], ["C", 0.3333, 0.0, 0.2208], ["C", 0.1667, 0.1667, 0.2208], ["C", 0.3333, 0.5, 0.2208], ["C", 0.5, 0.8333, 0.2208], ["C", 0.5, 0.3333, 0.2208], ["C", 0.6667, 0.6667, 0.2208], ["C", 0.8333, 0.0, 0.2208], ["C", 0.6667, 0.1667, 0.2208], ["C", 0.8333, 0.5, 0.2208], ["C", 0.0, 0.8333, 0.2208], ["C", 0.0, 0.3333, 0.2208], ["H", 0.1667, 0.6667, 0.2429], ["H", 0.3333, 0.0, 0.2429], ["H", 0.1667, 0.1667, 0.2429], ["H", 0.3333, 0.5, 0.2429], ["H", 0.5, 0.8333, 0.2429], ["H", 0.5, 0.3333, 0.2429], ["H", 0.6667, 0.6667, 0.2429], ["H", 0.8333, 0.0, 0.2429], ["H", 0.6667, 0.1667, 0.2429], ["H", 0.8333, 0.5, 0.2429], ["H", 0.0, 0.8333, 0.2429], ["H", 0.0, 0.3333, 0.2429], ["Ge", 0.394, 0.2247, 0.9322], ["Ta", 0.1746, 0.736, 0.8901], ["O", 0.1964, 0.8919, 0.6895], ["O", 0.4511, 0.5697, 0.7435], ["Ge", 0.7447, 0.9876, 0.943], ["Ge", 0.1223, 0.8843, 0.7219], ["O", 0.0213, 0.3111, 0.9235], ["O", 0.4088, 0.4816, 0.689], ["O", 0.1845, 0.8326, 0.9655], ["Ge", 0.6243, 0.7814, 0.6622], ["O", 0.9511, 0.8067, 0.7784], ["Ge", 0.6717, 0.4941, 0.9481], ["O", 0.5512, 0.1141, 0.7671], ["O", 0.5505, 0.0775, 0.8708], ["O", 0.0575, 0.7054, 0.7316], ["O", 0.6422, 0.6976, 0.787], ["O", 0.0584, 0.0872, 0.8628], ["O", 0.3362, 0.6788, 0.9662], ["Ge", 0.1241, 0.898, 0.7966], ["O", 0.9143, 0.5459, 0.859], ["Ge", 0.8794, 0.2905, 0.7284], ["O", 0.784, 0.0388, 0.8506], ["O", 0.2276, 0.1937, 0.9183], ["O", 0.5616, 0.3686, 0.6494], ["O", 0.2111, 0.7919, 0.7948], ["O", 0.4443, 0.7074, 0.6527], ["O", 0.8904, 0.0197, 0.9221], ["O", 0.876, 0.5678, 0.6529], ["O", 0.9778, 0.0026, 0.5993], ["Ge", 0.5879, 0.1039, 0.906], ["O", 0.8195, 0.1515, 0.5992], ["O", 0.8218, 0.7566, 0.866], ["O", 0.0125, 0.5392, 0.6001], ["O", 0.3753, 0.1975, 0.6926], ["O", 0.1419, 0.2407, 0.7029], ["Ge", 0.195, 0.6214, 0.7943], ["O", 0.2396, 0.7182, 0.8584], ["O", 0.4854, 0.8285, 0.7648], ["O", 0.056, 0.551, 0.9048], ["O", 0.6074, 0.9633, 0.9205], ["Ta", 0.0694, 0.1803, 0.938], ["O", 0.8584, 0.1234, 0.7174], ["O", 0.9863, 0.9293, 0.717], ["Ge", 0.4754, 0.6646, 0.7743], ["O", 0.6731, 0.8421, 0.9661], ["O", 0.8592, 0.68, 0.5995], ["Ge", 0.703, 0.5283, 0.6643], ["O", 0.7662, 0.5653, 0.8131], ["O", 0.8161, 0.5251, 0.9248], ["O", 0.4894, 0.2971, 0.7409], ["O", 0.027, 0.8283, 0.8336], ["Ta", 0.9142, 0.4196, 0.9289], ["Ge", 0.0102, 0.1018, 0.7228], ["Ge", 0.2952, 0.6265, 0.6322], ["O", 0.8106, 0.6539, 0.9666], ["O", 0.7605, 0.5366, 0.7556], ["Ge", 0.9351, 0.1657, 0.7795], ["O", 0.7619, 0.0171, 0.7838], ["O", 0.1757, 0.3328, 0.5982], ["O", 0.6896, 0.5235, 0.7], ["O", 0.3554, 0.1754, 0.6001], ["Ge", 0.3379, 0.8311, 0.9517], ["O", 0.5241, 0.5034, 0.9667], ["O", 0.907, 0.2994, 0.7645], ["Ge", 0.8608, 0.6556, 0.8418], ["O", 0.0164, 0.0283, 0.967], ["O", 0.7636, 0.2747, 0.83], ["Ta", 0.0008, 0.6861, 0.6244], ["O", 0.601, 0.7711, 0.6985], ["O", 0.0492, 0.1347, 0.7583], ["O", 0.1048, 0.8783, 0.6378], ["O", 0.0341, 0.4991, 0.8106], ["O", 0.2173, 0.7359, 0.6366], ["O", 0.0236, 0.1989, 0.8113], ["Ge", 0.7783, 0.6558, 0.7814], ["Ge", 0.6582, 0.0952, 0.8426], ["O", 0.7319, 0.953, 0.6501], ["Ge", 0.3686, 0.0366, 0.6827], ["Ge", 0.292, 0.9246, 0.6231], ["Ge", 0.4455, 0.1138, 0.7396], ["O", 0.3439, 0.1719, 0.9666], ["O", 0.1672, 0.3193, 0.9672], ["Ge", 0.1418, 0.6012, 0.7277], ["O", 0.7002, 0.678, 0.6514], ["O", 0.4958, 0.4798, 0.5996], ["Ge", 0.0033, 0.9062, 0.8661], ["O", 0.0205, 0.4387, 0.7117], ["O", 0.1637, 0.8362, 0.5945], ["O", 0.5366, 0.3899, 0.922], ["O", 0.3494, 0.605, 0.8018], ["O", 0.4878, 0.9835, 0.9669], ["O", 0.4781, 0.037, 0.71], ["O", 0.4469, 0.9681, 0.6002], ["Ge", 0.9675, 0.1639, 0.8458], ["O", 0.5367, 0.9862, 0.8175], ["O", 0.104, 0.8714, 0.8893], ["Ge", 0.1303, 0.2934, 0.6325], ["Ge", 0.5856, 0.9891, 0.7829], ["O", 0.3012, 0.6749, 0.7083], ["Ge", 0.9361, 0.4162, 0.8399], ["Ge", 0.4364, 0.6267, 0.7101], ["O", 0.4148, 0.0399, 0.6486], ["Ge", 0.8353, 0.0166, 0.6188], ["O", 0.1647, 0.4618, 0.6456], ["O", 0.1789, 0.5606, 0.7602], ["O", 0.2547, 0.0052, 0.7459], ["O", 0.6881, 0.8573, 0.5997], ["O", 0.4294, 0.0929, 0.9188], ["O", 0.754, 0.2566, 0.9115], ["Ge", 0.5073, 0.3353, 0.615], ["O", 0.8248, 0.148, 0.9651], ["O", 0.6565, 0.3366, 0.5989], ["O", 0.3252, 0.8076, 0.9165], ["O", 0.0132, 0.3336, 0.8597], ["Ge", 0.6641, 0.4185, 0.7292], ["O", 0.2712, 0.274, 0.6473], ["O", 0.7257, 0.299, 0.7206], ["O", 0.3431, 0.649, 0.5978], ["Ge", 0.2969, 0.2985, 0.6831], ["O", 0.6714, 0.3428, 0.9665], ["O", 0.9697, 0.1515, 0.6423], ["O", 0.9872, 0.4826, 0.9657]]}, "definitions": "The barrier for holes is the channel's valence edge less the insulator's, and that for electrons is the insulator's conduction edge less the channel's. By our own rule, the glass's valence edge passes over one filled level for every 20 anions, which in oxides usually puts it 0.2 to 0.7 eV under the highest, and with nitrogen can put it further. Its conduction edge passes over up to as many empty levels that are spread over fewer than ten atoms.", "run_times": ["r²SCAN and HSE06 on the channel's crystal (8 atoms): 8 s on 16 vCPUs (Intel Xeon).", "melt, quench and vibrations of the glass with PET-MAD, 6 runs (113 atoms): 2,566 to 3,112 s each on 4 vCPUs (AMD EPYC).", "r²SCAN relaxation of the glass in the DFT code, 6 runs (113 atoms): 136 to 574 s each on 16 vCPUs (AMD EPYC, Intel Xeon).", "levels of the glass in the DFT code, once with HSE06 and twice with dielectric-dependent PBE0, 6 runs (113 atoms): 417 to 1,131 s each on 16 vCPUs (AMD EPYC, Intel Xeon).", "melt and quench of the insulator on the channel with PET-MAD, 10 runs (290 atoms): 890 to 2,941 s each on 16 vCPUs (AMD EPYC, Intel Xeon).", "r²SCAN relaxation of the stack in the DFT code, 10 runs (386 atoms): 218 to 754 s each on 16 vCPUs (AMD EPYC, Intel Xeon)."]}